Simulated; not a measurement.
{"formula": "Au6GaBi", "space_group": "P4/mmm", "property": "optical response and colour of a metal", "method": {"name": "r²SCAN", "program": "dft", "known_error": "In our tests on 21 metals, its reflectance near 633 nm missed the measured one by 4 percentage points in the median, but by 19 to 28 in copper, TiN and AuAl₂, and in an earlier test by 38 in VN."}, "notes": ["The spectrum is that of independent particles, without local fields or spin–orbit coupling. The free electrons' damping isn't calculated, but taken as 0.1 eV. The transitions between bands are smeared by 0.1 eV, and their lifetimes, which would smooth peaks and dips, are left out.", "A reflectance is a flat surface's at normal incidence, and the colour is that of its mirror reflection in daylight. They and ε are means over polarisations. The film is free-standing and has that mean ε, and the sunlight is AM1.5G. The sphere is far smaller than the wavelength, and a value for a range is a mean over photon energy.", "r²SCAN puts the filled d bands of Au too high, so any transitions from them begin too low, in a true metal by some tenths of an eV.", "The lowest plasmon is taken as the first energy at which ε₁ rises through zero with an ε₂ under 2, or under 5 if that zero is sharp. The strongest peak of energy loss can lie far higher. Over 8 eV ε₁ often grazes zero, so the plasmon can be many eV wide, and another zero could have counted. Its energy hasn't been tested against measurement."], "structure": {"cell": {"a": 3.939, "c": 10.456}, "sites": [["Au", "2g", 0, 0, 0.3688], ["Au", "4i", 0, 0.5, 0.1699], ["Ga", "1c", 0.5, 0.5, 0], ["Bi", "1d", 0.5, 0.5, 0.5]], "relaxed_in": "r²SCAN", "starting_structure": "a calculated one from the Alexandria database"}, "values": {"unscreened_plasma_energy_of_free_electrons_eV": 5.17, "least_unscreened_plasma_energy_over_polarisations_eV": 5.04, "polarisation_of_plasmon_and_onset": "none, as they are those of the mean ε", "lowest_plasmon_eV": 10.02, "interband_onset_eV": null, "reflectance_percent": {"450 nm": 59, "550 nm": 69, "633 nm": 73, "650 nm": 73}, "permittivity_at_633_nm": {"ε1": -18, "ε2": 22}, "interband_ε2": {"0.5 eV": 67, "0.75 eV": 75, "1 eV": 68, "1.25 eV": 39, "1.5 eV": 33, "2 eV": 20, "3 eV": 11, "5 eV": 4.8}, "plasmonic_quality_−ε1/ε2_at_633_nm": 0.85, "colour_CIELAB": {"L*": 87, "a*": 0, "b*": 8, "C*": 8}, "sunlight_absorbed_by_an_opaque_piece_percent": 29, "daylight_through_a_10_nm_film_percent": 24, "width_of_hyperbolic_range_eV": 0.0, "absorption_of_a_small_sphere_in_water_um2_per_um3": {"400 to 700 nm": 16, "700 to 1350 nm": 3.1}, "mean_interband_ε2_from_800_to_2500_nm": 56}, "ground_state": {"method": "r²SCAN", "program": "dft", "energy_above_hull_meV_per_atom": 46, "magnetic_order": "none"}, "notes_on_the_results": {"notes": ["The free electrons' plasma energy is 5.17 eV (5.2 across c and 5.0 along c). With the transitions between bands, the lowest plasmon lies at 10.02 eV, where the mean ε₁ rises through zero and ε₂, with the free electrons' part, is 1.9.", "Up to 8 eV, the mean ε₂ of the transitions between bands has a local peak of 81 at 0.8 eV. It is already over 1 at 0.3 eV, the lowest energy that is looked at, so no onset is given. A clear window, in which it stays under 1 just above the plasmon, is looked for only where the plasmon lies under 5 eV.", "At 633 nm, depending on the polarisation, it reflects 75% across c and 69% along c, a contrast of 6 points.", "The absorption of a small sphere of it in water has no strong, clear peak between 0.5 and 5 eV, but rises to 106 μm² per μm³ by 5 eV. The sphere's plasmon needs ε₁ near −3.5 and a small ε₂."]}, "run_times": {"this_property": ["r²SCAN single point with independent-particle optics (8 atoms, 384 k-points, 192-point k-mesh for the optics, 121 bands, k·p interpolation between the k-points): 63 s on 4 vCPUs (AMD EPYC)."]}}